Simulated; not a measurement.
{"formula": "Sr3Pt4Ga7", "space_group": "C2/m", "property": "plasma frequency and Fermi velocity", "method": {"name": "r²SCAN", "program": "The DFT code and BoltzTraP2 26.3.1", "known_error": "In our tests on 28 metals, its plasma frequencies missed the measured ones by 13% in the median and were mostly too high, most of all in the magnets Fe and FeSn, at 1.7 and 2.6 times the measured."}, "notes": ["BoltzTraP2 interpolated the bands from 4591 irreducible k-points. The sums over the Fermi surface are at 300 K, without spin–orbit coupling. The plasma frequency is Drude's, unscreened. All electrons are taken to have one mean free path λ, which isn't calculated. Correlations that make electrons heavier are left out."], "structure": {"cell": {"a": 16.149, "b": 4.377, "c": 9.442, "beta": 123.84}, "sites": [["Sr", "2a", 0, 0, 0], ["Sr", "4i", 0.3062, 0, 0.3], ["Pt", "4i", 0.1216, 0, 0.848], ["Pt", "4i", 0.3436, 0, 0.7097], ["Ga", "2c", 0, 0, 0.5], ["Ga", "4i", 0.1564, 0, 0.4289], ["Ga", "4i", 0.3228, 0, 0.9712], ["Ga", "4i", 0.4987, 0, 0.2896]], "relaxed_in": "r²SCAN", "starting_structure": "a calculated one from the Alexandria database"}, "values": {"plasma_frequency_eV": 3.64, "rms_fermi_velocity_1e5_m_per_s": 5.42, "resistivity_times_mean_free_path_1e-16_ohm_m2": 21.4, "lowest_plasma_frequency_eV": 2.53, "highest_plasma_frequency_eV": 4.91, "resistivity_times_mean_free_path_along_best_axis_1e-16_ohm_m2": 12.3, "resistivity_times_mean_free_path_along_worst_axis_1e-16_ohm_m2": 39.4}, "ground_state": {"method": "r²SCAN", "program": "dft", "energy_above_hull_meV_per_atom": 84, "magnetic_order": "none"}, "notes_on_the_results": {"notes": ["The plasma frequency is 4.91 eV along b, 3.02 at 9° from the normal to the bc plane and 2.53 at 9° from c, with a root mean square of 3.64. On their own k-mesh, these sums have 0.34 states per eV and atom at the Fermi level.", "The resistivity times λ is 12.3 × 10⁻¹⁶ Ω m² along b, 29.8 at 7° from the normal to the bc plane and 39.4 at 7° from c, with a harmonic mean of 21.4."]}, "run_times": {"this_property": ["r²SCAN single point with band energies, 13 runs (14 atoms, 189 k-points): from 19 s (bands at 214 k-points) to 1.7 min (bands at 1,148 k-points) on 16 vCPUs, summing to 9.0 min.", "BoltzTraP2, band interpolation and Boltzmann transport, 4 runs (14 atoms, 9 bands): from 4 s (85 irreducible k-points) to 18 s (1,566 irreducible k-points) on 4 vCPUs (AMD EPYC), summing to 35 s.", "BoltzTraP2, band interpolation and Boltzmann transport (14 atoms, 9 bands, 4,591 irreducible k-points): 55 s on 32 vCPUs (AMD EPYC).", "Together these used 2.9 vCPU-hours."]}}